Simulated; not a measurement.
{"formula": "Ba8H2As4O", "space_group": "I4/mmm", "property": "band gap", "method": {"name": "HSE06, without phonons or spin–orbit coupling, but for the values that name the coupling", "program": "dft", "known_error": "In our tests on 150 semiconductors to which it gave 1 to 4 eV, HSE06 missed the measured gap by 0.3 eV on average, and was up to about 1 eV too narrow in ionic ones."}, "notes": ["In our tests on 16 gaps under 4 eV, HSE06 with the coupling was 0.2 eV narrower than measured on average, and it can be 1 eV narrower in an ionic crystal.", "Coordinates of k are in the reciprocal axes of the conventional cell."], "values": {"band_gap_eV": 1.22, "gap_type": "direct", "valence_top_at": "zone-boundary point k = (0, 0, 1)", "conduction_bottom_at": "zone-boundary point k = (0, 0, 1)", "least_direct_gap_eV": 1.22, "band_gap_with_spin_orbit_eV": 1.14}, "structure": {"cell": {"a": 5.051, "c": 35.839}, "sites": [["Ba", "4c", 0, 0.5, 0], ["Ba", "4d", 0, 0.5, 0.25], ["Ba", "4e", 0, 0, 0.0862], ["Ba", "4e", 0, 0, 0.3432], ["H", "4e", 0, 0, 0.2718], ["As", "4e", 0, 0, 0.1799], ["As", "4e", 0, 0, 0.4341], ["O", "2a", 0, 0, 0]], "relaxed_in": "r²SCAN+rVV10", "starting_structure": "a calculated one, made by putting other elements into a structure from the Materials Project or the Crystallography Open Database and relaxing it with the learned potential PET-OMat"}, "ground_state": {"method": "r²SCAN+rVV10", "program": "dft", "energy_above_hull_meV_per_atom": 18, "band_gap_eV": 0.93, "magnetic_order": "none"}, "notes_on_the_results": {"notes": ["The gap with spin–orbit coupling is HSE06's, less the 0.08 eV that the coupling takes from the gap in r²SCAN on this structure."]}, "run_times": {"this_property": ["HSE06 single point with band energies (15 atoms, 49 k-points, bands at 3 k-points): 49 s on 16 vCPUs (Intel Xeon).", "r²SCAN single point, 2 runs (15 atoms): 13 s (25 k-points) and 31 s (128 k-points) on 4 vCPUs (Intel Xeon).", "r²SCAN single point with band energies (15 atoms, 49 k-points, bands at 44 k-points): 21 s on 16 vCPUs (Intel Xeon).", "r²SCAN single point with band energies (15 atoms, 49 k-points, bands at 3 k-points): 14 s on 4 vCPUs (Intel Xeon).", "r²SCAN+SOC single point with band energies (15 atoms, 49 k-points, with a search for the band edges over many further k-points): 30 s on 16 vCPUs (Intel Xeon).", "Together these used 31 vCPU-minutes.", "Of these, the runs added for a study of the band edges with spin–orbit coupling (methods run: r²SCAN, r²SCAN+SOC) used 17 vCPU-minutes.", "A calculation may also rest on runs that weren't added for it."]}}